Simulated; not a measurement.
{"formula": "UIrPt4", "space_group": "F-43m", "property": "optical response and colour of a metal", "method": {"name": "r²SCAN", "program": "dft", "known_error": "In our tests on 21 metals, its reflectance near 633 nm missed the measured one by 4 percentage points in the median, but by 19 to 28 in copper, TiN and AuAl₂, and in an earlier test by 38 in VN."}, "notes": ["The spectrum is that of independent particles, without local fields or spin–orbit coupling. The free electrons' damping isn't calculated, but taken as 0.1 eV. The transitions between bands are smeared by 0.1 eV, and their lifetimes, which would smooth peaks and dips, are left out.", "A reflectance is a flat surface's at normal incidence, and the colour is that of its mirror reflection in daylight. They and ε are means over polarisations. The film is free-standing and has that mean ε, and the sunlight is AM1.5G. The sphere is far smaller than the wavelength, and a value for a range is a mean over photon energy.", "These are the figures of the magnetic order that is given, and can change much with that order. The plasma energy and colour can be far off if the moments are false. Correlation, which makes the electrons of a narrow f band heavier, is left out, so the real plasma energies are probably lower. r²SCAN misplaces the f levels of uranium, so the transitions from or to them are unreliable.", "The lowest plasmon is taken as the first energy at which ε₁ rises through zero with an ε₂ under 2, or under 5 if that zero is sharp.", "The remaining notes are on the crystal's structure and ground state.", "A partly filled 5f shell has several states in r²SCAN, and a calculation can end in one that is up to 0.1 eV per atom above the lowest, with another gap and another ranking of the magnetic orders. In our tests, r²SCAN's volumes for metals with moments on uranium ran from 4% too small to 7% too large.", "DFT can miss strong correlation in the 5f bands of uranium, so the real states at the Fermi level may be quite different.", "The magnetic orders were compared without spin–orbit coupling, which is strong on Ir, and can change which is lowest.", "r²SCAN can give a metal moments that are too large, or that the real one lacks, and can choose the wrong order."], "caution": "The crystal's structure or ground state is in some doubt; see the notes after the results.", "values": {"unscreened_plasma_energy_of_free_electrons_eV": 3.35, "lowest_plasmon_eV": null, "interband_onset_eV": null, "reflectance_percent": {"450 nm": 62, "550 nm": 65, "633 nm": 64, "650 nm": 64}, "permittivity_at_633_nm": {"ε1": -5.1, "ε2": 33}, "interband_ε2": {"0.5 eV": 94, "0.75 eV": 79, "1 eV": 78, "1.25 eV": 58, "1.5 eV": 43, "2 eV": 32, "3 eV": 16, "5 eV": 9.0}, "plasmonic_quality_−ε1/ε2_at_633_nm": 0.16, "colour_CIELAB": {"L*": 84, "a*": 0, "b*": 2, "C*": 2}, "sunlight_absorbed_by_an_opaque_piece_percent": 33, "daylight_through_a_10_nm_film_percent": 14, "absorption_of_a_small_sphere_in_water_um2_per_um3": {"400 to 700 nm": 12, "700 to 1350 nm": 3.0}, "mean_interband_ε2_from_800_to_2500_nm": 69}, "structure": {"cell": {"a": 7.441}, "sites": [["U", "4a", 0, 0, 0], ["Ir", "4c", 0.25, 0.25, 0.25], ["Pt", "16e", 0.6245, 0.6245, 0.6245]], "relaxed_in": "r²SCAN", "starting_structure": "a calculated one from the Materials Project"}, "ground_state": {"method": "r²SCAN", "program": "dft", "energy_above_hull_meV_per_atom": 207, "magnetic_order": "ferrimagnetic"}, "notes_on_the_results": {"notes": ["The mean ε₁ first rises through zero at 0.49 eV, but with an ε₂ of 105 that is too damped to count as a plasmon. The mean ε has no plasmon up to 24 eV.", "The mean ε₂ of the transitions between bands is already over 1 at 0.3 eV, the lowest energy that is looked at, so no onset is given.", "The absorption of a small sphere of it in water has no strong, clear peak between 0.5 and 5 eV, but rises to 53 μm² per μm³ by 5 eV. The sphere's plasmon needs ε₁ near −3.5 and a small ε₂.", "The remaining notes are on the crystal's structure and ground state.", "The ground state's moments on uranium are the spins alone, without the orbital moments that spin–orbit coupling brings. The real moments on uranium, and their order, may be quite different, and in many such metals they vanish."]}, "run_times": {"this_property": ["r²SCAN single point with independent-particle optics (6 atoms, 1,024 k-points, 69 empty bands, spin-polarised): 6.0 min on 4 vCPUs (AMD EPYC)."]}}